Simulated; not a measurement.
{"formula": "TmWO4Cl", "space_group": "P-1", "property": "surface energy and band edges", "of": {"face": "(1 1 1)", "termination": "Tm, with O at 0.09 Å beneath it as cut"}, "method": {"name": "r²SCAN on a slab, with HSE06 for the band edges that are marked so", "program": "our DFT code", "known_error": "In our tests on ten faces, ionisation energies were on average 0.4 eV off in HSE06 and 0.8 in r²SCAN, and up to 1.1 and 1.7 too low (MgO), and seven faces' affinities 0.3 and 0.4 eV off on average, and up to 0.9 and 1.2; the surface energy is untested."}, "notes": ["The cut breaks 7.8 Tm–O (2.25 to 2.36 Å) bonds per nm², for the two new faces together.", "The band edges leave out the 4f levels of Tm, which may really lie in the gap and set the ionisation energy or the affinity.", "The slab is bare and stoichiometric. A learned potential (PET-OMat) chose its cut and starting positions, from which r²SCAN relaxed it, with its middle held. A reconstruction may have been missed.", "The values leave out spin–orbit coupling.", "The remaining notes are on the crystal's structure and ground state.", "Tm is calculated as trivalent, with its 4f electrons held in the core, so their moment and levels are left out. Its PAW file is pslibrary's, regenerated with an added f projector that was set by agreement with VASP.", "Tm's empty 4f level may really lie below the conduction band, and narrow the gap.", "The gap in r²SCAN is usually too narrow, unless a real 4f level lies inside it.", "The ground state's values with spin–orbit coupling are our DFT code's without it, plus the changes that VASP finds in r²SCAN, since our DFT code can't add it with our PAW files that hold 4f electrons in the core."], "caution": "Some of these results are doubtful; see the notes after them.", "structure": {"cell": {"a": 5.904, "b": 6.513, "c": 6.859, "alpha": 73.71, "beta": 76.99, "gamma": 70.55}, "sites": [["Tm", "2i", 0.2419, 0.2024, 0.3687], ["W", "2i", 0.3817, 0.3553, 0.7646], ["O", "2i", 0.092, 0.5194, 0.6991], ["O", "2i", 0.3581, 0.2526, 0.0321], ["O", "2i", 0.4195, 0.4752, 0.3108], ["O", "2i", 0.4759, 0.1288, 0.631], ["Cl", "2i", -0.0005, 0.031, 0.7303]], "relaxed_in": "r²SCAN", "starting_structure": "a calculated one from the Materials Project", "slab": {"atoms": 70, "thickness_A": 23.0, "surface_cell": {"a": 7.19, "b": 7.98, "gamma": 63.6}}}, "values": {"surface_energy_J_per_m2": null, "ionisation_energy_eV": 6.97, "electron_affinity_eV": 3.13, "ionisation_energy_hse06_eV": 7.54, "electron_affinity_hse06_eV": 2.81, "gap_at_face_eV": 3.84, "tensile_surface_stress_averaged_over_directions_N_per_m": -0.1, "outer_atoms_move_out_from_slab_middle_A": {"Tm": -0.47}}, "ground_state": {"method": "r²SCAN", "program": "our DFT code", "energy_above_hull_meV_per_atom": 0, "magnetic_order_without_4f_moments": "none"}, "notes_on_the_results": {"notes": ["Relaxed in a learned potential, the crystal would itself distort in this face's cell. That may have lowered the surface energy by up to 0.52 J/m², so it isn't given as a value. The slab's free planes may have distorted too, so its other values are less sure."]}, "run_times": {"this_property": ["The learned potential PET-OMat, first guess at the structure, which DFT may not use (14 atoms): 14 s on 4 vCPUs (Intel Xeon).", "The learned potential PET-OMat, screening and relaxations of candidate slabs, 3 runs (at most 128 atoms): from 1.9 min (1 face) to 5.4 min (14 faces) on 16 vCPUs, summing to 9.4 min.", "Our DFT code, r²SCAN relaxation in a fixed cell, 6 runs (9 k-points, cell with vacuum): from 19 s (28 atoms, 8 steps) to 51 s (70 atoms, 8 steps) on 16 vCPUs, summing to 3.9 min.", "Our DFT code, r²SCAN single point, 6 runs (cell with vacuum): from 16 s (42 atoms, 9 k-points) to 27 s (70 atoms, 9 k-points) on 16 vCPUs (AMD EPYC), summing to 2.0 min.", "Our DFT code, r²SCAN single point, 6 runs: from 8 s (14 atoms, 45 k-points) to 29 s (42 atoms, 4 k-points, cell with vacuum) on 4 vCPUs (AMD EPYC), summing to 1.8 min.", "Our DFT code, r²SCAN single point with band energies, 3 runs (cell with vacuum): from 37 s (42 atoms, 12 k-points, bands at 29 k-points) to 52 s (70 atoms, 9 k-points, bands at 20 k-points) on 16 vCPUs (AMD EPYC), summing to 2.2 min.", "Our DFT code, r²SCAN single point with band energies, 2 runs (14 atoms, bands at 1 k-point): 6 s (24 k-points) and 7 s (36 k-points) on 4 vCPUs (AMD EPYC).", "Our DFT code, HSE06 single point with band energies (14 atoms, 24 k-points, bands at 6 k-points): 1.7 min on 16 vCPUs (AMD EPYC).", "Our DFT code, HSE06 single point, 3 runs (cell with vacuum): from 4.7 min (28 atoms, 6 k-points) to 10 min (42 atoms, 4 k-points) on 16 vCPUs (AMD EPYC), summing to 23 min.", "Together these used 12 vCPU-hours.", "These runs were for 3 cuts of its faces together."]}}